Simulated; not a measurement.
{"formula": "Sb2Te2S", "space_group": "R-3m", "property": "point defect", "of": {"defect": "Tm on Sb's site"}, "method": {"name": "r²SCAN+rVV10 supercell at one k-point, searched from several starting structures in PBEsol, corrected for its size, and set against HSE06's band edges, with the 4f electrons of Tm held in the core, as many as Tm³⁺ has", "program": "VASP 6.6.1, with our DFT code for the band edges and the permittivity, and pydefect 0.10.1 for the correction", "known_error": "This sort of defect wasn't checked systematically, but donors' levels deeper than 0.1 eV were 0.4 eV from measured ones on average, and anion vacancies' 0.6 eV; any level at which the 4f shell of Tm gains or loses an electron is missing, and so is any charge that needs one; formation energies were 0.5 eV off for Schottky and Frenkel pairs, nearly all in halides, and a like calculation of neutral oxygen vacancies was 0.8 eV off."}, "notes": ["The 4f electrons of Tm are held in the core, so any band edge, level or trapping that they would bring is left out.", "An electron that might trap itself beside it wasn't sought. Only the nearest neighbours are listed, so longer bonds may be left out.", "The remaining notes are on the crystal's structure and ground state.", "Without spin–orbit coupling, a narrow gap in r²SCAN+rVV10 of a compound of Sb, Te, Hg or Tl can be too wide as well as too narrow.", "With spin–orbit coupling a gap in r²SCAN+rVV10 is usually too narrow, so it needn't be nearer the real one than the gap without."], "caution": "Some of these results are doubtful; see the notes after them.", "structure": {"cell": {"a": 4.156, "c": 30.055}, "sites": [["Sb", "6c", 0, 0, 0.3887], ["Te", "6c", 0, 0, 0.2199], ["S", "3a", 0, 0, 0]], "relaxed_in": "r²SCAN+rVV10", "starting_structure": "a calculated one from the Alexandria database"}, "values": {"host_band_gap_eV": 0.46, "stable_charges": [0], "transition_levels": [], "formation_energy_with_fermi_level_at_valence_band_top_eV": {"0": 0.93}, "formation_energy_with_fermi_level_in_mid_gap_eV": 0.93, "growth_for_these_energies": {"favours_the_defect": "most", "chemical_potentials_from_elements_at_0_K_eV": {"Tm": -5.26, "Sb": -0.02}, "in_equilibrium_with": ["solid Sb₂Te₃ from the Materials Project", "solid Tm₂S₃ from the Materials Project"]}}, "ground_state": {"method": "r²SCAN+rVV10", "program": "our DFT code", "energy_above_hull_meV_per_atom": 2, "magnetic_order": "none"}, "notes_on_the_results": {"notes": ["Charges from +2 to −2 were calculated, in a supercell of 50 atoms whose images lie 11.0 Å apart. There, at one mean-value k-point, away from Γ, VASP relaxed 15 defect structures with PBEsol, and then, with r²SCAN+rVV10, the best at each charge that the defect held. A relaxation stops, often at its first step in the second functional, once it is predicted to gain under 4 meV more in the first or 8 meV in the second, and that gain is counted. One that runs out of steps may have up to 50 meV left. The size correction (after Kumagai and Oba) uses a static permittivity of 17 to 156 by axis, from our DFT code's perturbation theory with r²SCAN. That functional gives this crystal a direct gap of only 0.30 eV, so the permittivity is a rough one, from a coarse k-mesh that avoids the points of high symmetry.", "Aligned by the mean electrostatic potential, HSE06's valence-band top lies 0.14 eV below r²SCAN+rVV10's, and its conduction-band bottom 0.07 eV above r²SCAN+rVV10's, whose gap is 0.25 eV with the supercell's settings. Spin–orbit coupling is left out, and may narrow that gap by up to a few tenths of an eV. Unless it is said below, a deep level stays put while those edges move, so its depth changes by that edge's shift.", "The defect is neutral at every Fermi level, with no level in the gap.", "At a charge of 0, it has 3 S at 2.66 Å and 3 Te at 3.09 Å, where Sb had 3 S at 2.92 Å and 3 Te at 2.97 Å.", "These energies put the crystal 2 meV per atom above its competing phases of other formulas, which is within the functional's error, so it is taken as level with them, which narrows the chemical potentials' range or fixes them.", "With the Fermi level at the valence-band top, the formation energy is 2.94 eV at a charge of +2. By these runs that charge is never stable, and in a larger cell the defect may not keep it."]}, "run_times": {"this_property": ["Our DFT code, r²SCAN single point, 2 runs (5 atoms): 6 s (100 k-points) and 8 s (338 k-points) on 4 vCPUs (AMD EPYC).", "Our DFT code, r²SCAN single point with band energies, 4 runs (5 atoms): from 4 s (121 k-points, bands at 4 k-points) to 7 s (169 k-points, bands at 88 k-points) on 4 vCPUs (AMD EPYC), summing to 23 s.", "Our DFT code, HSE06 single point with band energies (5 atoms, 100 k-points, bands at 4 k-points): 38 s on 16 vCPUs (AMD EPYC).", "Our DFT code, r²SCAN DFPT permittivity and Born charges with their ground state (5 atoms, 64 k-points): 3.6 min on 4 vCPUs (AMD EPYC).", "Our DFT code, r²SCAN DFPT Γ-point phonons with their ground state (5 atoms, 64 k-points): 7.0 min on 4 vCPUs (AMD EPYC).", "pydefect, finite-size charge corrections, 14 runs: 2 to 4 s each on 4 vCPUs, summing to 38 s.", "Its runs, timed or not, include those on the perfect crystal, and any on an element, but not those behind its hull of competing phases."]}}